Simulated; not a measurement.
{"material": "BiScO₃/CaZr₀.₅Ti₀.₅O₃ on BiScO₃(001)", "family": "junctions of perovskite oxides", "design": {"substrate": "BiScO3", "face": "001", "first": "BiScO3", "second": "CaZr0.5Ti0.5O3"}, "junction": "BiScO₃/CaZr₀.₅Ti₀.₅O₃ on BiScO₃(001)", "structure": "perovskite", "substrate": "BiScO₃", "face": "(001)", "method": {"program": "dft", "version": "0.2.0 for most permittivities and relaxations of superlattices", "settings": "PAW at 520 eV. Each layer is relaxed in r²SCAN as a strained bulk crystal. Its band edges are those of a dielectric-dependent hybrid, which is PBE0 with its share of exact exchange set once to the inverse of the layer's electronic permittivity in r²SCAN. r²SCAN adds the shifts from a finer k-mesh and from spin–orbit coupling. The potentials at the atoms of an r²SCAN superlattice line up the two layers, whose middles are held while the interfaces relax, and the barriers are the mean of its two interfaces'."}, "check_against_measurements": {"summary": "The barrier for holes was compared with five measured junctions (Schafranek et al., 2011; Treske et al., 2015; Baniecki et al., 2017; Kim et al., 2019; Hoffmann et al., 2026), which are too few for a verdict. Two of the five are photoemission values that their authors think 0.3 and 0.4 eV too small, and two more junctions were left out since laboratories disagree. Its mean error was 0.58 eV in a value, more than the measured values' mean size of 0.34 eV, and 0.43 eV in a change between two junctions, which beats predicting no change (0.73 eV) only through one of the five. Two barriers calculated as 1.1 eV were measured as 0.16 and 0.30 eV, and one calculated as −0.54 eV as 0.15 eV. HSE06, which hadn't been chosen beforehand, did better on the same five, with 0.37 eV in a value and 0.16 eV in a change. The barrier for electrons did worse than predicting no change, with a mean error of 1.2 eV on six junctions, whose values were derived from valence offsets and gaps, or from tunnelling fits that their authors call underestimates (Kim et al., 2017 and 2019; Cho et al., 2021). Alloys and the gaps are unchecked.", "properties": {"barrier for holes": {"bar": "missed, with too few cases, an error in a change of 0.43 eV, against a bar of 0.35 and 0.73 for predicting no change, and an error in a value of 0.58 eV, against a bar of 0.17", "least_change_taken_as_resolved": "0.75 eV"}}, "failed": {"barrier for electrons": "an error in a change of 0.83 eV, against a bar of 0.13 and 0.27 for predicting no change"}}, "warnings": "An alloy is one small ordered cell, the interfaces are undoped, and the atoms don't vibrate. Whether a layer could be grown, or would relax its strain, separate or take another structure, is untested. Each bulk layer keeps a centre of inversion, so a ferroelectric is calculated unpolarised. The superlattice's free planes can polarise. In five junctions with a titanate, barring their moves in the plane changed the r²SCAN line-up by up to 0.05 eV. Relaxed in the DFT code's r²SCAN, eleven alloys' lattice constants lay from 0.1% below to 0.8% above the interpolated ones, so an alloy's strains can be out by that much. Two B cations in equal amounts are in rock-salt order, whose gap may be far from a random alloy's. The layers share an AO plane at one interface and a BO₂ plane at the other, and the barriers are the mean of the two. Those planes leave no charge even where the cations' valences differ, so any electron gas is left out.", "definitions": "The barrier for electrons is the second layer's conduction edge less the first's, and that for holes is the first's valence edge less the second's. Of the four methods, the last is the result, and the only one that the check against measurements speaks of. The substrate only sets the lattice in the plane. Strain is positive under tension, against a lattice that in an alloy is interpolated linearly between calculated ones.", "barriers_from_the_first_layer_into_the_second_eV": {"r²SCAN": {"electrons": -0.679, "holes": 0.637}, "HSE06": {"electrons": -0.435, "holes": 0.904}, "dielectric-dependent hybrid": {"electrons": -0.341, "holes": 1.018}, "that hybrid with spin–orbit coupling": {"electrons": 0.181, "holes": 0.984}}, "calculated_alignment": "straddling (type I)", "layers": [{"material": "BiScO₃", "is_an_ordered_model_of_an_alloy": false, "strains_along_the_cell_vectors_in_the_plane_percent": [0.0, 0.0], "principal_strains_in_the_plane_percent": [0.0, 0.0], "strain_along_the_growth_percent": -0.16, "mean_bonds_A": {"Sc–O": 2.121}, "mean_B_O_B_angles_degrees": {"in the plane": 143.6, "across the plane": 142.8}, "electronic_permittivity_r2scan": 6.05, "share_of_exact_exchange": 0.165, "orbitals_of_the_edges_r2scan": {"valence": {"O 2p": 0.789, "Sc 4s": 0.006, "Sc 3d": 0.02, "Bi 6s": 0.156, "Bi 6p": 0.023}, "conduction": {"O 2s": 0.134, "O 2p": 0.118, "Sc 3s": 0.005, "Sc 4s": 0.014, "Sc 3d": 0.204, "Bi 6p": 0.523}}, "gap_eV": {"r²SCAN": 3.247, "HSE06": 3.88, "dielectric-dependent hybrid": 3.983, "that hybrid with spin–orbit coupling": 3.488}, "structure_before_relaxing_A": {"symbols": ["O", "O", "O", "O", "O", "O", "O", "O", "O", "O", "O", "O", "Sc", "Sc", "Sc", "Sc", "Bi", "Bi", "Bi", "Bi"], "cell": [[5.697, 0.0, 0.0], [0.0, 5.697, 0.0], [0.0, 0.0, 8.057]], "positions": [[1.281825, 1.566675, -0.201419], [4.130325, 1.281825, 0.201419], [1.566675, 4.415175, -0.201419], [4.415175, 4.130325, 0.201419], [0.284858, 0.0, 2.01425], [2.563642, 2.8485, 2.01425], [1.281825, 1.566675, 4.229919], [4.130325, 1.281825, 3.827081], [1.566675, 4.415175, 4.229919], [4.415175, 4.130325, 3.827081], [-0.284858, 0.0, 6.04275], [3.133358, 2.8485, 6.04275], [0.0, 0.0, 0.0], [2.8485, 2.8485, 0.0], [0.0, 0.0, 4.0285], [2.8485, 2.8485, 4.0285], [2.8485, 0.0, 2.01425], [0.0, 2.8485, 2.01425], [2.8485, 0.0, 6.04275], [0.0, 2.8485, 6.04275]]}, "structure_after_relaxing_A": {"symbols": ["O", "O", "O", "O", "O", "O", "O", "O", "O", "O", "O", "O", "Sc", "Sc", "Sc", "Sc", "Bi", "Bi", "Bi", "Bi"], "cell": [[5.697, 0.0, 0.0], [0.0, 5.697, 0.0], [0.0, 0.0, 8.04404]], "positions": [[1.068985, 1.7568, 7.595729], [3.917485, 1.0917, 0.448311], [1.779515, 4.6053, 7.595729], [4.628015, 3.9402, 0.448311], [0.65418, 0.176827, 2.01101], [2.19432, 3.025327, 2.01101], [1.068985, 1.7568, 4.470331], [3.917485, 1.0917, 3.573709], [1.779515, 4.6053, 4.470331], [4.628015, 3.9402, 3.573709], [5.04282, -0.176827, 6.03303], [3.50268, 2.671673, 6.03303], [0.0, -0.0, -0.0], [2.8485, 2.8485, -0.0], [0.0, -0.0, 4.02202], [2.8485, 2.8485, 4.02202], [2.891847, -0.20082, 2.01101], [-0.043347, 2.64768, 2.01101], [2.805153, 0.20082, 6.03303], [0.043347, 3.04932, 6.03303]]}}, {"material": "CaZr₀.₅Ti₀.₅O₃", "is_an_ordered_model_of_an_alloy": true, "strains_along_the_cell_vectors_in_the_plane_percent": [2.91, 2.91], "principal_strains_in_the_plane_percent": [2.91, 2.91], "strain_along_the_growth_percent": -1.61, "mean_bonds_A": {"Zr–O": 2.11, "Ti–O": 1.992}, "mean_B_O_B_angles_degrees": {"in the plane": 152.5, "across the plane": 147.3}, "electronic_permittivity_r2scan": 4.88, "share_of_exact_exchange": 0.205, "orbitals_of_the_edges_r2scan": {"valence": {"O 2p": 0.992}, "conduction": {"O 2p": 0.029, "Zr 4d": 0.239, "Ti 3d": 0.729}}, "gap_eV": {"r²SCAN": 3.205, "HSE06": 4.349, "dielectric-dependent hybrid": 4.66, "that hybrid with spin–orbit coupling": 4.654}, "structure_before_relaxing_A": {"symbols": ["O", "O", "O", "O", "O", "O", "O", "O", "O", "O", "O", "O", "Zr", "Ti", "Ti", "Zr", "Ca", "Ca", "Ca", "Ca"], "cell": [[5.697, 0.0, 0.0], [0.0, 5.697, 0.0], [0.0, 0.0, 7.695489]], "positions": [[1.281825, 1.566675, -0.192389], [4.130325, 1.281825, 0.192389], [1.566675, 4.415175, -0.192389], [4.415175, 4.130325, 0.192389], [0.284847, 0.0, 1.923872], [2.563653, 2.8485, 1.923872], [1.281825, 1.566675, 4.040134], [4.130325, 1.281825, 3.655355], [1.566675, 4.415175, 4.040134], [4.415175, 4.130325, 3.655355], [-0.284847, 0.0, 5.771617], [3.133347, 2.8485, 5.771617], [0.0, 0.0, 0.0], [2.8485, 2.8485, 0.0], [0.0, 0.0, 3.847744], [2.8485, 2.8485, 3.847744], [2.8485, 0.0, 1.923872], [0.0, 2.8485, 1.923872], [2.8485, 0.0, 5.771617], [0.0, 2.8485, 5.771617]]}, "structure_after_relaxing_A": {"symbols": ["O", "O", "O", "O", "O", "O", "O", "O", "O", "O", "O", "O", "Zr", "Ti", "Ti", "Zr", "Ca", "Ca", "Ca", "Ca"], "cell": [[5.697, 0.0, 0.0], [0.0, 5.697, 0.0], [-0.008702, 0.0, 7.703221]], "positions": [[1.240134, 1.684962, 7.332077], [4.002999, 1.232851, 0.380305], [1.685299, 4.464149, 7.322916], [4.448165, 4.012038, 0.371145], [0.536994, 0.168864, 1.994098], [2.307155, 3.017364, 1.857513], [1.150149, 1.615649, 4.231916], [4.092985, 1.163538, 3.480466], [1.595314, 4.533462, 4.222755], [4.53815, 4.081351, 3.471305], [5.151304, -0.168864, 5.709124], [3.381143, 2.679636, 5.845708], [-0.0, 0.0, 0.0], [2.8485, 2.8485, 0.0], [-0.004351, 0.0, 3.851611], [2.844149, 2.8485, 3.851611], [2.902507, -0.246349, 1.914611], [-0.058358, 2.602151, 1.937], [2.785792, 0.246349, 5.788611], [0.049656, 3.094849, 5.766221]]}}], "superlattice": {"thicknesses_A": {"BiScO₃": 22.1, "CaZr₀.₅Ti₀.₅O₃": 25.0}, "atoms_held": [1, 3, 6, 8, 11, 14, 17, 20, 23, 26, 29, 31, 34, 36, 39, 42, 45, 48, 51, 53, 56, 59, 63, 66, 70, 73, 76, 79, 82, 85, 89, 92, 95, 98, 102, 105, 108, 111, 115, 118], "structure_before_relaxing_A": {"symbols": ["O", "O", "O", "O", "O", "O", "O", "O", "O", "O", "O", "O", "O", "O", "O", "O", "O", "O", "O", "O", "O", "O", "O", "O", "O", "O", "O", "O", "O", "O", "O", "O", "O", "Sc", "Sc", "Sc", "Sc", "Sc", "Sc", "Sc", "Sc", "Sc", "Sc", "Sc", "Bi", "Bi", "Bi", "Bi", "Bi", "Bi", "Bi", "Bi", "Bi", "Bi", "Bi", "O", "O", "O", "O", "O", "O", "O", "O", "O", "O", "O", "O", "O", "O", "O", "O", "O", "O", "O", "O", "O", "O", "O", "O", "O", "O", "O", "O", "O", "O", "O", "O", "O", "O", "O", "O", "O", "O", "O", "Zr", "Zr", "Zr", "Ti", "Ti", "Ti", "Ti", "Ti", "Ti", "Ti", "Zr", "Zr", "Zr", "Ca", "Ca", "Ca", "Ca", "Ca", "Ca", "Ca", "Ca", "Ca", "Ca", "Ca", "Ca", "Ca"], "cell": [[5.697, 0.0, 0.0], [0.0, 5.697, 0.0], [-0.028281, 0.0, 47.156578]], "positions": [[1.040704, 1.7568, 46.708267], [1.068985, 1.7568, 7.595729], [1.068985, 1.7568, 15.639769], [3.917485, 1.0917, 8.492351], [3.917485, 1.0917, 16.536391], [1.751234, 4.6053, 46.708267], [1.779515, 4.6053, 7.595729], [1.779515, 4.6053, 15.639769], [4.628015, 3.9402, 8.492351], [4.628015, 3.9402, 16.536391], [0.65418, 0.176827, 2.01101], [0.65418, 0.176827, 10.05505], [0.65418, 0.176827, 18.09909], [2.19432, 3.025327, 2.01101], [2.19432, 3.025327, 10.05505], [2.19432, 3.025327, 18.09909], [1.068985, 1.7568, 4.470331], [1.068985, 1.7568, 12.514371], [1.068985, 1.7568, 20.558411], [3.917485, 1.0917, 3.573709], [3.917485, 1.0917, 11.617749], [3.917485, 1.0917, 19.661789], [1.779515, 4.6053, 4.470331], [1.779515, 4.6053, 12.514371], [1.779515, 4.6053, 20.558411], [4.628015, 3.9402, 3.573709], [4.628015, 3.9402, 11.617749], [4.628015, 3.9402, 19.661789], [5.04282, 5.520173, 6.03303], [5.04282, 5.520173, 14.07707], [3.50268, 2.671673, 6.03303], [3.50268, 2.671673, 14.07707], [3.50268, 2.671673, 22.12111], [0.0, 0.0, 0.0], [0.0, 0.0, 8.04404], [0.0, 0.0, 16.08808], [2.8485, 2.8485, 8.04404], [2.8485, 2.8485, 16.08808], [0.0, 0.0, 4.02202], [0.0, 0.0, 12.06606], [0.0, 0.0, 20.1101], [2.8485, 2.8485, 4.02202], [2.8485, 2.8485, 12.06606], [2.8485, 2.8485, 20.1101], [2.891847, 5.49618, 2.01101], [2.891847, 5.49618, 10.05505], [2.891847, 5.49618, 18.09909], [5.653653, 2.64768, 2.01101], [5.653653, 2.64768, 10.05505], [5.653653, 2.64768, 18.09909], [2.805153, 0.20082, 6.03303], [2.805153, 0.20082, 14.07707], [0.043347, 3.04932, 6.03303], [0.043347, 3.04932, 14.07707], [0.043347, 3.04932, 22.12111], [1.24666, 1.684962, 23.675771], [1.237958, 1.684962, 31.378992], [1.229256, 1.684962, 39.082213], [4.000823, 1.232851, 24.42722], [3.992121, 1.232851, 32.130441], [3.983419, 1.232851, 39.833662], [4.002999, 1.232851, 0.380305], [1.691825, 4.464149, 23.66661], [1.683123, 4.464149, 31.369831], [1.674421, 4.464149, 39.073052], [4.445989, 4.012038, 24.41806], [4.437287, 4.012038, 32.121281], [4.428585, 4.012038, 39.824502], [4.448165, 4.012038, 0.371145], [0.534818, 0.168864, 26.041013], [0.526116, 0.168864, 33.744234], [0.517414, 0.168864, 41.447455], [2.304979, 3.017364, 25.904428], [2.296277, 3.017364, 33.607649], [2.287575, 3.017364, 41.31087], [1.147973, 1.615649, 28.278831], [1.139271, 1.615649, 35.982052], [1.130569, 1.615649, 43.685273], [4.090809, 1.163538, 27.527381], [4.082107, 1.163538, 35.230602], [4.073405, 1.163538, 42.933823], [1.593138, 4.533462, 28.26967], [1.584436, 4.533462, 35.972891], [1.575734, 4.533462, 43.676112], [4.535974, 4.081351, 27.51822], [4.527272, 4.081351, 35.221441], [4.51857, 4.081351, 42.924662], [5.15783, 5.528136, 22.052818], [5.149128, 5.528136, 29.756039], [5.140426, 5.528136, 37.45926], [5.131724, 5.528136, 45.162481], [3.378967, 2.679636, 29.892623], [3.370265, 2.679636, 37.595844], [3.361563, 2.679636, 45.299065], [-0.002176, 0.0, 24.046915], [-0.010878, 0.0, 31.750136], [-0.01958, 0.0, 39.453357], [2.846324, 2.8485, 24.046915], [2.837622, 2.8485, 31.750136], [2.82892, 2.8485, 39.453357], [2.8485, 2.8485, -0.0], [-0.006527, 0.0, 27.898526], [-0.015229, 0.0, 35.601747], [-0.023931, 0.0, 43.304968], [2.841973, 2.8485, 27.898526], [2.833271, 2.8485, 35.601747], [2.824569, 2.8485, 43.304968], [2.900331, 5.450651, 25.961526], [2.891629, 5.450651, 33.664747], [2.882927, 5.450651, 41.367968], [5.636466, 2.602151, 25.983915], [5.627764, 2.602151, 33.687136], [5.619062, 2.602151, 41.390357], [2.792318, 0.246349, 22.132305], [2.783616, 0.246349, 29.835526], [2.774914, 0.246349, 37.538747], [2.766212, 0.246349, 45.241968], [0.04748, 3.094849, 29.813136], [0.038778, 3.094849, 37.516357], [0.030076, 3.094849, 45.219578]]}, "structure_after_relaxing_A": {"symbols": ["O", "O", "O", "O", "O", "O", "O", "O", "O", "O", "O", "O", "O", "O", "O", "O", "O", "O", "O", "O", "O", "O", "O", "O", "O", "O", "O", "O", "O", "O", "O", "O", "O", "Sc", "Sc", "Sc", "Sc", "Sc", "Sc", "Sc", "Sc", "Sc", "Sc", "Sc", "Bi", "Bi", "Bi", "Bi", "Bi", "Bi", "Bi", "Bi", "Bi", "Bi", "Bi", "O", "O", "O", "O", "O", "O", "O", "O", "O", "O", "O", "O", "O", "O", "O", "O", "O", "O", "O", "O", "O", "O", "O", "O", "O", "O", "O", "O", "O", "O", "O", "O", "O", "O", "O", "O", "O", "O", "O", "Zr", "Zr", "Zr", "Ti", "Ti", "Ti", "Ti", "Ti", "Ti", "Ti", "Zr", "Zr", "Zr", "Ca", "Ca", "Ca", "Ca", "Ca", "Ca", "Ca", "Ca", "Ca", "Ca", "Ca", "Ca", "Ca"], "cell": [[5.697, 0.0, 0.0], [0.0, 5.697, 0.0], [-0.028281, 0.0, 47.156578]], "positions": [[1.2183, 1.750563, 46.785138], [1.068985, 1.7568, 7.595729], [1.068769, 1.758814, 15.645819], [3.917485, 1.0917, 8.492351], [3.912305, 1.080558, 16.534119], [1.765941, 4.497511, 46.803254], [1.779515, 4.6053, 7.595729], [1.783534, 4.60376, 15.636954], [4.628015, 3.9402, 8.492351], [4.644923, 3.928144, 16.528231], [0.656026, 0.158224, 2.00554], [0.65418, 0.176827, 10.05505], [0.660326, 0.175093, 18.096872], [2.302407, 2.995713, 1.927008], [2.19432, 3.025327, 10.05505], [2.203717, 3.0189, 18.097758], [1.096139, 1.746539, 4.477592], [1.068985, 1.7568, 12.514371], [1.173681, 1.656565, 20.569846], [3.977132, 1.139924, 3.506733], [3.917485, 1.0917, 11.617749], [3.910366, 1.077707, 19.675454], [1.790981, 4.605108, 4.443907], [1.779515, 4.6053, 12.514371], [1.621508, 4.446865, 20.659778], [4.60333, 3.961523, 3.535749], [4.628015, 3.9402, 11.617749], [4.610072, 3.931228, 19.649761], [5.045109, 5.51859, 6.021302], [5.04282, 5.520173, 14.07707], [3.505641, 2.663671, 6.018353], [3.50268, 2.671673, 14.07707], [3.288735, 2.655339, 22.196892], [0.032201, 0.012034, 0.005984], [0.0, 0.0, 8.04404], [0.010335, -0.004168, 16.091236], [2.8485, 2.8485, 8.04404], [2.851859, 2.853671, 16.092697], [0.017266, 0.006724, 3.996332], [0.0, 0.0, 12.06606], [-0.01569, -0.012554, 20.13054], [2.836833, 2.849102, 3.989308], [2.8485, 2.8485, 12.06606], [2.886739, 2.84796, 20.122988], [2.909409, 5.508841, 1.957538], [2.891847, 5.49618, 10.05505], [2.904452, 5.522302, 18.095892], [5.525321, 2.663276, 1.953637], [5.653653, 2.64768, 10.05505], [5.675736, 2.651766, 18.093678], [2.804647, 0.194706, 6.027355], [2.805153, 0.20082, 14.07707], [0.043262, 3.038247, 6.022802], [0.043347, 3.04932, 14.07707], [0.323206, 3.07835, 22.034742], [1.198511, 1.665272, 23.660871], [1.237958, 1.684962, 31.378992], [1.228111, 1.687726, 39.091006], [3.963945, 1.239944, 24.474981], [3.992121, 1.232851, 32.130441], [3.979612, 1.236652, 39.842249], [3.982697, 1.204282, 0.46545], [1.618401, 4.447431, 23.618482], [1.683123, 4.464149, 31.369831], [1.674164, 4.466393, 39.087735], [4.392548, 4.016816, 24.484766], [4.437287, 4.012038, 32.121281], [4.424955, 4.01312, 39.833336], [4.553676, 3.975603, 0.423156], [0.512143, 0.17329, 26.036141], [0.526116, 0.168864, 33.744234], [0.501555, 0.164, 41.463652], [2.275571, 3.028951, 25.905759], [2.296277, 3.017364, 33.607649], [2.296265, 3.006262, 41.329775], [1.128181, 1.636479, 28.26455], [1.139271, 1.615649, 35.982052], [1.107358, 1.624498, 43.703316], [4.06259, 1.15628, 27.53716], [4.082107, 1.163538, 35.230602], [4.056406, 1.133387, 42.980394], [1.591812, 4.556982, 28.256294], [1.584436, 4.533462, 35.972891], [1.603643, 4.537834, 43.696615], [4.539996, 4.07663, 27.527682], [4.527272, 4.081351, 35.221441], [4.523392, 4.045977, 42.972517], [5.046829, 5.574572, 22.091172], [5.14934, 5.530639, 29.75734], [5.140426, 5.528136, 37.45926], [5.159905, 5.519254, 45.193616], [3.367503, 2.684913, 29.891672], [3.370265, 2.679636, 37.595844], [3.368673, 2.655079, 45.337946], [-0.031245, -0.009341, 24.024943], [-0.010878, 0.0, 31.750136], [-0.017097, 0.001962, 39.468053], [2.972619, 2.824636, 24.049467], [2.837622, 2.8485, 31.750136], [2.834405, 2.845659, 39.460523], [2.707498, 2.865683, -0.016789], [-0.00999, -0.03683, 27.894835], [-0.015229, 0.0, 35.601747], [-0.029605, 0.055015, 43.360107], [2.828538, 2.821021, 27.885061], [2.833271, 2.8485, 35.601747], [2.824978, 2.880512, 43.327118], [2.866748, 5.431795, 26.009624], [2.891629, 5.450651, 33.664747], [2.871782, 5.457369, 41.377857], [5.664646, 2.577586, 26.024962], [5.627764, 2.602151, 33.687136], [5.624938, 2.618702, 41.401052], [2.766829, 0.26987, 22.073823], [2.786622, 0.243083, 29.841148], [2.774914, 0.246349, 37.538747], [2.811297, 0.257397, 45.226444], [0.033832, 3.082814, 29.824142], [0.038778, 3.094849, 37.516357], [-0.020415, 3.149012, 45.215763]]}}, "run_times": ["r²SCAN relaxation of a strained layer in the DFT code, 4 runs (20 atoms): 30 to 93 s each on 16 vCPUs (AMD EPYC).", "r²SCAN bands and permittivity of a strained layer in the DFT code, 2 runs (20 atoms): 56 to 133 s each on 16 vCPUs (AMD EPYC, Intel Xeon).", "r²SCAN, HSE06, dielectric-dependent hybrid and spin–orbit levels of a strained layer in the DFT code, 2 runs (20 atoms): 182 to 326 s each on 16 vCPUs (Intel Xeon).", "r²SCAN relaxation of the superlattice (120 atoms): 343 s on 16 vCPUs (Intel Xeon)."]}